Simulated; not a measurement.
{"formula": "TlScGeI6", "space_group": "P312", "property": "electric field gradients and quadrupole couplings", "method": {"name": "r²SCAN+rVV10", "program": "dft", "known_error": "In our tests on 74 crystals, 83 quadrupole couplings of various elements lay typically 10% from the measured ones, and within 25% four times in five, though small ones can be far off."}, "notes": ["The gradients are for atoms at rest. Vzz is the tensor's principal value of largest size. A coupling is the size of eQVzz/h, for the isotope's tabulated quadrupole moment Q (Stone, IAEA, INDC(NDS)-0833, 2021).", "Spin–orbit coupling is left out, which can move the gradients at and beside Tl and I. In our tests it moved some heavy elements' by next to nothing, and Bi's in Bi₂Se₃ by over half.", "We haven't compared a gradient at Tl with measurement, so the known error doesn't cover it.", "The remaining notes are on the crystal's structure and ground state.", "The gap of a halide in r²SCAN+rVV10 is typically 25 to 35% too narrow, by our tests.", "With spin–orbit coupling a gap in r²SCAN+rVV10 is usually too narrow, so it needn't be nearer the real one than the gap without."], "structure": {"cell": {"a": 7.559, "c": 7.305}, "sites": [["Tl", "1a", 0, 0, 0], ["Sc", "1d", "1/3", "2/3", 0.5], ["Ge", "1f", "2/3", "1/3", 0.5], ["I", "6l", 0.0088, 0.3728, 0.7308]], "relaxed_in": "r²SCAN+rVV10", "starting_structure": "a calculated one from the Alexandria database"}, "values": {"sites": {"Tl": {"Vzz_1e21_V_per_m2": -1.44, "asymmetry": 0.0}, "Sc": {"Vzz_1e21_V_per_m2": -0.171, "asymmetry": 0.0, "isotope": "45Sc", "quadrupole_coupling_size_MHz": 0.912, "highest_NQR_line_MHz": 0.195}, "Ge": {"Vzz_1e21_V_per_m2": -0.35, "asymmetry": 0.0, "isotope": "73Ge", "quadrupole_coupling_size_MHz": 1.65, "highest_NQR_line_MHz": 0.274}, "I": {"Vzz_1e21_V_per_m2": -25.0, "asymmetry": 0.33, "Vzz_axis": "at 84° to its shortest bond (to Sc)", "isotope": "127I", "quadrupole_coupling_size_MHz": 417, "highest_NQR_line_MHz": 123}}}, "ground_state": {"method": "r²SCAN+rVV10", "program": "dft", "energy_above_hull_meV_per_atom": 35, "magnetic_order": "none"}, "notes_on_the_results": {"notes": ["By Löwdin's projections, I's p orbital along the axis of Vzz holds 1.89 electrons, and the two across it 1.68 each on average. These counts move charge from anions to cations, so they compare only between sites with like neighbours, and to about 0.03 electron. In our tests such counts followed large changes of a gradient, but not always those of about 10%."]}, "run_times": {"this_property": ["r²SCAN+rVV10 single point with electric field gradients (9 atoms, 5×5×5 k-mesh): 18 s on 4 vCPUs (AMD EPYC).", "r²SCAN+rVV10 single point (9 atoms, 5×5×5 k-mesh): 35 s on 4 vCPUs (Intel Xeon).", "Together these used 3.5 vCPU-minutes."]}}